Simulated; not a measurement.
{"formula": "CePt4P2", "space_group": "Pnma", "property": "optical response and colour of a metal", "method": {"name": "r²SCAN", "program": "dft", "known_error": "In our tests on 21 metals, its reflectance near 633 nm missed the measured one by 4 percentage points in the median, but by 19 to 28 in copper, TiN and AuAl₂, and in an earlier test by 38 in VN."}, "notes": ["The spectrum is that of independent particles, without local fields or spin–orbit coupling. The free electrons' damping isn't calculated, but taken as 0.1 eV. The transitions between bands are smeared by 0.1 eV, and their lifetimes, which would smooth peaks and dips, are left out.", "A reflectance is a flat surface's at normal incidence, and the colour is that of its mirror reflection in daylight. They and ε are means over polarisations. The film is free-standing and has that mean ε, and the sunlight is AM1.5G. The sphere is far smaller than the wavelength, and a value for a range is a mean over photon energy.", "These are the figures of the magnetic order that is given, and can change much with that order. The plasma energy and colour can be far off if the moments are false. Correlation, which makes the electrons of a narrow f band heavier, is left out, so the real plasma energies are probably lower. r²SCAN misplaces the f levels of Ce, so the transitions from or to them are unreliable.", "The lowest plasmon is taken as the first energy at which ε₁ rises through zero with an ε₂ under 2, or under 5 if that zero is sharp. The strongest peak of energy loss can lie far higher. Over 8 eV ε₁ often grazes zero, so the plasmon can be many eV wide, and another zero could have counted. Its energy hasn't been tested against measurement.", "The remaining notes are on the crystal's structure and ground state.", "r²SCAN leaves the 4f electron of trivalent Ce at the Fermi level, which can make an insulator a metal. A partly filled 4f shell has several states in r²SCAN, and a calculation can end in one that is up to 0.1 eV per atom above the lowest.", "r²SCAN can give a metal moments that are too large, or that the real one lacks, and can choose the wrong order."], "caution": "The crystal's structure or ground state is in some doubt; see the notes after the results.", "structure": {"cell": {"a": 7.344, "b": 4.17, "c": 15.636}, "sites": [["Ce", "4c", 0.1532, 0.25, 0.1804], ["Pt", "4c", 0.015, 0.25, 0.6816], ["Pt", "4c", 0.0248, 0.25, 0.9416], ["Pt", "4c", 0.2455, 0.25, 0.374], ["Pt", "4c", 0.3719, 0.25, -0.0033], ["P", "4c", 0.1852, 0.25, 0.8072], ["P", "4c", 0.2071, 0.25, 0.5558]], "relaxed_in": "r²SCAN", "starting_structure": "a measured one from the Crystallography Open Database"}, "values": {"unscreened_plasma_energy_of_free_electrons_eV": 2.77, "least_unscreened_plasma_energy_over_polarisations_eV": 1.24, "polarisation_of_plasmon_and_onset": "along b", "lowest_plasmon_eV": 15.87, "interband_onset_eV": null, "reflectance_percent": {"450 nm": 43, "550 nm": 48, "633 nm": 50, "650 nm": 51}, "permittivity_at_633_nm": {"ε1": 3.5, "ε2": 20}, "interband_ε2": {"0.5 eV": 53, "0.75 eV": 30, "1 eV": 26, "1.25 eV": 24, "1.5 eV": 21, "2 eV": 19, "3 eV": 14, "5 eV": 9.1}, "colour_CIELAB": {"L*": 75, "a*": 1, "b*": 5, "C*": 5}, "sunlight_absorbed_by_an_opaque_piece_percent": 47, "daylight_through_a_10_nm_film_percent": 27, "width_of_hyperbolic_range_eV": 0.07, "absorption_of_a_small_sphere_in_water_um2_per_um3": {"400 to 700 nm": 15, "700 to 1350 nm": 5.6}, "mean_interband_ε2_from_800_to_2500_nm": 28}, "ground_state": {"method": "r²SCAN", "program": "dft", "energy_above_hull_meV_per_atom": 15, "magnetic_order": "antiferromagnetic", "kind_of_order_is_decided_in_this_method": false}, "notes_on_the_results": {"notes": ["The DFT code found the electrons' ground state again for the spectrum, with its own PAW datasets, at the structure that an earlier build had relaxed. The spectrum's ε₁ includes, at each photon energy, the part from the empty bands above those that are summed, and from the atoms' cores where their datasets allow that.", "The free electrons' plasma energy is 2.77 eV (2.7 along a, 3.8 along b and 1.2 along c). The plasmon is given for light polarised along b, where the crystal conducts best. That polarisation's ε₁ first rises through zero at 1.83 eV, but with an ε₂ of 13 that is too damped to count as a plasmon. The lowest zero that is sharp, or has little loss, is the plasmon at 15.87 eV.", "For light polarised along b, the ε₂ of the transitions between bands is already over 1 at 0.3 eV, the lowest energy that is looked at, so no onset is given. A clear window, in which it stays under 1 just above the plasmon, is looked for only where the plasmon lies under 5 eV.", "At 633 nm, depending on the polarisation, it reflects 48% along a, 46% along b and 56% along c, a contrast of 10 points.", "The absorption of a small sphere of it in water has no strong, clear peak between 0.5 and 5 eV, but rises to 49 μm² per μm³ by 5 eV. The sphere's plasmon needs ε₁ near −3.5 and a small ε₂.", "From 0.59 eV to 0.66 eV the crystal is hyperbolic: ε₁ is negative for one polarisation and positive for another, and in both larger in size than ε₂. The loss matters least at 0.61 eV, where ε is −18 + 44i along a, −59 + 56i along b and 24 + 23i along c. Its lower end is set by the positive ε₁, and just beyond it ε is 23 + 23i along c. Its upper end is set by the negative ε₁, and just beyond it ε is −48 + 48i along b.", "The remaining notes are on the crystal's structure and ground state.", "The magnetic order is undecided, since the lowest states are too close to rank with confidence."]}, "run_times": {"this_property": ["r²SCAN single point with independent-particle optics (28 atoms, 180 k-points, 272 empty bands, k·p interpolation between 90 of the k-points, spin-polarised): 15 min on 16 vCPUs (Intel Xeon)."]}}